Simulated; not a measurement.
{"formula": "LaScGe2O7", "space_group": "C2", "property": "infrared spectrum", "method": {"name": "r²SCAN, from the harmonic vibrations at Γ and the Born charges", "program": "dft", "known_error": "In our tests of r²SCAN on 200 measured infrared and Raman lines of 41 crystals, half of the frequencies were within 1.6% and nine in ten within 7%, soft ones worst, but no intensity was compared with a measurement."}, "notes": ["By symmetry, the optical modes are 14A + 16B, seen in both Raman and infrared spectra.", "Only a few kinds of bond are examined in naming a mode's motion, so it may also stretch others.", "The lines are at their harmonic, transverse frequencies. Stability away from Γ wasn't calculated. Intensities are areas, averaged over directions and for a mole of the formula as it's written. A relative one has the largest as 100. Brackets give the direction of the field that is absorbed. Only the main shares of the kinetic energy are given.", "The remaining notes are on the crystal's structure and ground state.", "The gap in r²SCAN is typically 20 to 30% too narrow, by our tests."], "caution": "Some of these results are doubtful; see the notes after them.", "values": {"infrared_active_lines": 30, "strongest_line_cm-1": 740, "its_intensity_km_per_mol": 1306, "total_intensity_km_per_mol": 9137, "highest_polar_longitudinal_frequency_cm-1": 862, "lines": [{"frequency_cm-1": 82, "symmetry": "B (⊥ b)", "relative_intensity": 8, "raman_active": true, "kinetic_energy": "La 61%, O 16%"}, {"frequency_cm-1": 116, "symmetry": "B (⊥ b)", "relative_intensity": 0, "raman_active": true, "kinetic_energy": "O 60%, Ge 29%"}, {"frequency_cm-1": 134, "symmetry": "A (∥ b)", "relative_intensity": 4, "raman_active": true, "kinetic_energy": "La 37%, O 36%, Ge 22%"}, {"frequency_cm-1": 147, "symmetry": "B (⊥ b)", "relative_intensity": 7, "raman_active": true, "kinetic_energy": "O 48%, La 33%, Ge 18%"}, {"frequency_cm-1": 167, "symmetry": "B (⊥ b)", "relative_intensity": 3, "raman_active": true, "kinetic_energy": "O 60%, Ge 20%, La 17%"}, {"frequency_cm-1": 171, "symmetry": "A (∥ b)", "relative_intensity": 0, "raman_active": true, "kinetic_energy": "O 63%, Ge 30%", "motion": "bends Ge₂O₇ groups"}, {"frequency_cm-1": 211, "symmetry": "A (∥ b)", "relative_intensity": 4, "raman_active": true, "kinetic_energy": "O 65%, Ge 24%", "motion": "bends Ge₂O₇ groups"}, {"frequency_cm-1": 224, "symmetry": "B (⊥ b)", "relative_intensity": 32, "raman_active": true, "kinetic_energy": "O 40%, Sc 37%, Ge 22%"}, {"frequency_cm-1": 231, "symmetry": "A (∥ b)", "relative_intensity": 1, "raman_active": true, "kinetic_energy": "O 57%, Ge 27%, La 16%", "motion": "turns Ge₂O₇ groups"}, {"frequency_cm-1": 269, "symmetry": "B (⊥ b)", "relative_intensity": 29, "raman_active": true, "kinetic_energy": "O 47%, Sc 35%, Ge 17%"}, {"frequency_cm-1": 283, "symmetry": "A (∥ b)", "relative_intensity": 39, "raman_active": true, "kinetic_energy": "Sc 53%, O 34%", "motion": "stretches Sc–O"}, {"frequency_cm-1": 285, "symmetry": "B (⊥ b)", "relative_intensity": 61, "raman_active": true, "kinetic_energy": "O 84%", "motion": "bends Ge₂O₇ groups"}, {"frequency_cm-1": 299, "symmetry": "A (∥ b)", "relative_intensity": 3, "raman_active": true, "kinetic_energy": "O 60%, Ge 26%", "motion": "bends Ge₂O₇ groups"}, {"frequency_cm-1": 315, "symmetry": "B (⊥ b)", "relative_intensity": 6, "raman_active": true, "kinetic_energy": "O 92%", "motion": "bends Ge₂O₇ groups"}, {"frequency_cm-1": 320, "symmetry": "B (⊥ b)", "relative_intensity": 18, "raman_active": true, "kinetic_energy": "O 56%, Ge 22%, Sc 22%", "motion": "stretches Sc–O"}, {"frequency_cm-1": 331, "symmetry": "A (∥ b)", "relative_intensity": 22, "raman_active": true, "kinetic_energy": "O 79%, Ge 19%", "motion": "bends Ge₂O₇ groups"}, {"frequency_cm-1": 356, "symmetry": "B (⊥ b)", "relative_intensity": 4, "raman_active": true, "kinetic_energy": "O 36%, Sc 33%, Ge 20%"}, {"frequency_cm-1": 367, "symmetry": "A (∥ b)", "relative_intensity": 8, "raman_active": true, "kinetic_energy": "O 66%, Ge 24%", "motion": "bends Ge₂O₇ groups"}, {"frequency_cm-1": 398, "symmetry": "A (∥ b)", "relative_intensity": 2, "raman_active": true, "kinetic_energy": "O 89%", "motion": "bends Ge₂O₇ groups"}, {"frequency_cm-1": 410, "symmetry": "B (⊥ b)", "relative_intensity": 5, "raman_active": true, "kinetic_energy": "O 78%", "motion": "bends Ge₂O₇ groups"}, {"frequency_cm-1": 440, "symmetry": "A (∥ b)", "relative_intensity": 41, "raman_active": true, "kinetic_energy": "O 62%, Ge 38%", "motion": "stretches Ge–O symmetrically"}, {"frequency_cm-1": 462, "symmetry": "B (⊥ b)", "relative_intensity": 93, "raman_active": true, "kinetic_energy": "O 74%, Sc 17%", "motion": "bends Ge₂O₇ groups"}, {"frequency_cm-1": 549, "symmetry": "A (∥ b)", "relative_intensity": 0, "raman_active": true, "kinetic_energy": "O 97%", "motion": "bends Ge₂O₇ groups"}, {"frequency_cm-1": 712, "symmetry": "B (⊥ b)", "relative_intensity": 98, "raman_active": true, "kinetic_energy": "O 88%", "motion": "stretches Ge–O"}, {"frequency_cm-1": 720, "symmetry": "A (∥ b)", "relative_intensity": 100, "raman_active": true, "kinetic_energy": "O 85%", "motion": "stretches Ge–O antisymmetrically"}, {"frequency_cm-1": 740, "symmetry": "B (⊥ b)", "relative_intensity": 100, "raman_active": true, "kinetic_energy": "O 83%, Ge 17%", "motion": "stretches Ge–O antisymmetrically"}, {"frequency_cm-1": 752, "symmetry": "B (⊥ b)", "relative_intensity": 2, "raman_active": true, "kinetic_energy": "O 88%", "motion": "stretches Ge–O"}, {"frequency_cm-1": 773, "symmetry": "A (∥ b)", "relative_intensity": 0, "raman_active": true, "kinetic_energy": "O 85%", "motion": "stretches Ge–O antisymmetrically"}, {"frequency_cm-1": 825, "symmetry": "A (∥ b)", "relative_intensity": 2, "raman_active": true, "kinetic_energy": "O 97%", "motion": "stretches Ge–O symmetrically"}, {"frequency_cm-1": 845, "symmetry": "B (⊥ b)", "relative_intensity": 6, "raman_active": true, "kinetic_energy": "O 98%", "motion": "stretches Ge–O antisymmetrically"}]}, "structure": {"cell": {"a": 7.082, "b": 8.912, "c": 4.857, "beta": 100.08}, "sites": [["La", "2a", 0, 0, 0], ["Sc", "2a", 0, 0.5963, 0], ["Ge", "4c", 0.2228, 0.2788, 0.4229], ["O", "2b", 0, 0.2075, 0.5], ["O", "4c", 0.115, 0.7853, 0.2654], ["O", "4c", 0.1969, 0.4443, 0.228], ["O", "4c", 0.2242, 0.6298, 0.7859]], "relaxed_in": "r²SCAN", "starting_structure": "a calculated one from the Alexandria database"}, "ground_state": {"method": "r²SCAN", "program": "dft", "energy_above_hull_meV_per_atom": 10, "magnetic_order": "none"}, "notes_on_the_results": {"notes": ["The second strongest line, at 720 cm⁻¹, is 100% as strong as the strongest, so a small error could make them change places.", "The Born charges, as means over directions and each element's atoms, are 4.07 for La, 3.97 for Sc, 3.55 for Ge and −2.16 for O. A line's dipole needn't follow from the mean Born charges, since their principal values run from −3.20 to −1.19 for O."]}, "run_times": {"this_property": ["r²SCAN DFPT Γ-point phonons, permittivity and Born charges with their ground state (11 atoms, 75 k-points, further k-points of its own for the field's response): 29 s on 16 vCPUs (AMD EPYC)."]}}